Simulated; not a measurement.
{"series": "Mg adatoms at steps of Zn", "what_changes": "the step", "about": "These values are gathered from the members' own records, and the series may have further members that aren't given here. A pair of members is compared in the methods that have both. The methods disagree on it if two put it in opposite orders, each by more than any stated margin, and it's otherwise too close to tell if one is within that margin. Signs are counted likewise. A percentage is null where the mean size is within the margin. Agreement between methods doesn't show that they're right.", "quantities": [{"quantity": "barrier for hopping along the step's foot, in eV", "methods_and_checks": ["Plane-wave PAW in the DFT code. Sites and paths were searched on a learned potential that was corrected to each member's first method, and were converged in every semilocal one, while any hybrid's values are single points. The steps lie only four to six rows apart, and wider terraces weren't tried. That, the slab's thinness and its k-mesh can each move a small value by a large part of itself. A barrier for hopping is the highest saddle on the lowest route that was found from the adatom's lowest site to a copy of it, less that site's energy. Against 5 measured barriers along steps, r²SCAN+rVV10's median error is 35% (0.27 eV), and against 10 measured Ehrlich–Schwoebel barriers it is 0.15 eV (120% of their mean size), with 0.68 eV the worst. PBEsol's are 39% and 136%, and RPBE's 30% and 98%. Always guessing the median measured value would err by 18% and 0.05 eV (44%), so both miss our marks. It was noticed afterwards that one measured descent probably counts from a trap at the step's brink. Counted so, r²SCAN+rVV10's median error falls to 0.10 eV (85%), which still misses. Real steps have kinks, at which descent can be easier."], "members": [{"member": "a B step (with a triangular microfacet) of Zn(0001)", "r²SCAN+rVV10": 0.172, "PBEsol": 0.166, "RPBE": 0.173}, {"member": "an A step (with a square microfacet) of Zn(0001)", "r²SCAN+rVV10": 0.102, "PBEsol": 0.087, "RPBE": 0.045}], "agreement": {"margin": 0.02, "all methods": {"on_each_member's_sign": {"agree": 2, "disagree": 0}, "on_each_pair's_order": {"agree": 1, "disagree": 0}}, "PBEsol against r²SCAN+rVV10": {"on_each_member's_sign": {"agree": 2, "disagree": 0}, "on_each_pair's_order": {"agree": 1, "disagree": 0}, "mean_difference": -0.0105, "mean_absolute_difference_as_percent_of_the_mean_size": 7.7, "mean_absolute_difference_in_changes_between_members_as_percent_of_their_mean_size": 12.9}, "RPBE against r²SCAN+rVV10": {"on_each_member's_sign": {"agree": 2, "disagree": 0}, "on_each_pair's_order": {"agree": 1, "disagree": 0}, "mean_difference": -0.028, "mean_absolute_difference_as_percent_of_the_mean_size": 21.2, "mean_absolute_difference_in_changes_between_members_as_percent_of_their_mean_size": 82.9}}}, {"quantity": "Ehrlich–Schwoebel barrier, by a hop, in eV", "methods_and_checks": ["Plane-wave PAW in the DFT code. Sites and paths were searched on a learned potential that was corrected to each member's first method, and were converged in every semilocal one, while any hybrid's values are single points. The steps lie only four to six rows apart, and wider terraces weren't tried. That, the slab's thinness and its k-mesh can each move a small value by a large part of itself. An Ehrlich–Schwoebel barrier is the descent's saddle less that of the terrace's hop. Against 5 measured barriers along steps, r²SCAN+rVV10's median error is 35% (0.27 eV), and against 10 measured Ehrlich–Schwoebel barriers it is 0.15 eV (120% of their mean size), with 0.68 eV the worst. PBEsol's are 39% and 136%, and RPBE's 30% and 98%. Always guessing the median measured value would err by 18% and 0.05 eV (44%), so both miss our marks. It was noticed afterwards that one measured descent probably counts from a trap at the step's brink. Counted so, r²SCAN+rVV10's median error falls to 0.10 eV (85%), which still misses. Real steps have kinks, at which descent can be easier."], "members": [{"member": "a B step (with a triangular microfacet) of Zn(0001)", "r²SCAN+rVV10": -0.026}, {"member": "an A step (with a square microfacet) of Zn(0001)", "RPBE": -0.002}]}, {"quantity": "Ehrlich–Schwoebel barrier, by exchange, in eV", "methods_and_checks": ["Plane-wave PAW in the DFT code. Sites and paths were searched on a learned potential that was corrected to each member's first method, and were converged in every semilocal one, while any hybrid's values are single points. The steps lie only four to six rows apart, and wider terraces weren't tried. That, the slab's thinness and its k-mesh can each move a small value by a large part of itself. An Ehrlich–Schwoebel barrier is the descent's saddle less that of the terrace's hop. Against 5 measured barriers along steps, r²SCAN+rVV10's median error is 35% (0.27 eV), and against 10 measured Ehrlich–Schwoebel barriers it is 0.15 eV (120% of their mean size), with 0.68 eV the worst. PBEsol's are 39% and 136%, and RPBE's 30% and 98%. Always guessing the median measured value would err by 18% and 0.05 eV (44%), so both miss our marks. It was noticed afterwards that one measured descent probably counts from a trap at the step's brink. Counted so, r²SCAN+rVV10's median error falls to 0.10 eV (85%), which still misses. Real steps have kinks, at which descent can be easier."], "members": [{"member": "a B step (with a triangular microfacet) of Zn(0001)", "r²SCAN+rVV10": -0.074}, {"member": "an A step (with a square microfacet) of Zn(0001)", "RPBE": -0.028}]}, {"quantity": "energy at the step's foot, from the terrace, in eV", "methods_and_checks": ["Plane-wave PAW in the DFT code. Sites and paths were searched on a learned potential that was corrected to each member's first method, and were converged in every semilocal one, while any hybrid's values are single points. The steps lie only four to six rows apart, and wider terraces weren't tried. That, the slab's thinness and its k-mesh can each move a small value by a large part of itself. It is negative where the step's foot binds the adatom more strongly than the terrace does. It wasn't checked against measurements."], "members": [{"member": "a B step (with a triangular microfacet) of Zn(0001)", "r²SCAN+rVV10": -0.883}, {"member": "an A step (with a square microfacet) of Zn(0001)", "RPBE": -0.756}]}, {"quantity": "adsorption energy at the step's foot, in eV", "methods_and_checks": ["Plane-wave PAW in the DFT code. Sites and paths were searched on a learned potential that was corrected to each member's first method, and were converged in every semilocal one, while any hybrid's values are single points. The steps lie only four to six rows apart, and wider terraces weren't tried. That, the slab's thinness and its k-mesh can each move a small value by a large part of itself. An adsorption energy is from the clean slab and the free atom, and is negative where the atom binds. Against 26 measured adsorption energies of metal atoms, nearly all on metals, r²SCAN+rVV10's median error is 26% (0.53 eV; always guessing the measured median gives 15%), and it binds too strongly in 21. That misses our mark of 10%."], "members": [{"member": "a B step (with a triangular microfacet) of Zn(0001)", "r²SCAN+rVV10": -1.75, "PBEsol": -1.643, "RPBE": -1.071}, {"member": "an A step (with a square microfacet) of Zn(0001)", "r²SCAN+rVV10": -1.82, "PBEsol": -1.707, "RPBE": -1.163}], "agreement": {"margin": 0.02, "all methods": {"on_each_member's_sign": {"agree": 2, "disagree": 0}, "on_each_pair's_order": {"agree": 1, "disagree": 0}}, "PBEsol against r²SCAN+rVV10": {"on_each_member's_sign": {"agree": 2, "disagree": 0}, "on_each_pair's_order": {"agree": 1, "disagree": 0}, "mean_difference": 0.11, "mean_absolute_difference_as_percent_of_the_mean_size": 6.2, "mean_absolute_difference_in_changes_between_members_as_percent_of_their_mean_size": 8.6}, "RPBE against r²SCAN+rVV10": {"on_each_member's_sign": {"agree": 2, "disagree": 0}, "on_each_pair's_order": {"agree": 1, "disagree": 0}, "mean_difference": 0.668, "mean_absolute_difference_as_percent_of_the_mean_size": 37.4, "mean_absolute_difference_in_changes_between_members_as_percent_of_their_mean_size": 31.4}}}]}